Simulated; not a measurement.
{"series": "Core levels of the products of the adsorption of Mo(CO)6 on the metals, nitrides and oxides that meet in selective deposition", "what_changes": "the surface", "about": "These values are gathered from the members' own records, and the series may have further members that aren't given here. A pair of members is compared in the methods that have both. The methods disagree on it if two put it in opposite orders, each by more than any stated margin, and it's otherwise too close to tell if one is within that margin. Signs are counted likewise. A percentage is null where the mean size is within the margin. Agreement between methods doesn't show that they're right.", "quantities": [{"quantity": "Mo 3d5/2 binding energy from the Fermi level, in eV", "methods_and_checks": ["Plane-wave PAW DFT in VASP 6.6.1, as the difference of total energies with and without a core hole, corrected on a surface for the hole's periodic images. Each functional takes the same structure, which r²SCAN+rVV10 in our DFT code relaxed, mostly from a learned potential's proposal. Each element's binding energies are tied to one measured line, so the functionals' agreement on their size shows little, and it's their changes between members that test them. The runs have a frozen core, and on our test molecules r²SCAN's 2p shifts of Al, Si, P and S were on average 6 to 7% larger than all-electron PySCF's, by up to 0.6 eV, and some metals' were off by as large a share or more. A small shift whose initial- and final-state parts nearly cancel can be off by a larger one. A member with unlike atoms of an element gives the sort that its note names. Unless the quantity names an element, that atom can be of another element from one member to the next, as the one that binds comes first. Outside metals each face has its own zero, its vacuum level, so a change of binding energy between faces includes that of their potentials, and spectra wouldn't show it as it stands. Members can differ in their site and coverage, and their own records have the known errors."], "members": [{"member": "bare Co(0001)", "note": "", "r²SCAN": 227.84, "RPBE": 227.79, "PBEsol": 227.74}, {"member": "Mo(110), with half a layer of O in threefold hollows (2×1)", "note": "", "r²SCAN": 228.18, "RPBE": 228.19, "PBEsol": 228.16}, {"member": "bare W(110)", "note": "", "r²SCAN": 227.7, "RPBE": 227.72, "PBEsol": 227.68}], "agreement": {"margin": 0.1, "all methods": {"on_each_member's_sign": {"agree": 3, "disagree": 0}, "on_each_pair's_order": {"agree": 2, "disagree": 0, "too_close_to_tell": 1}}, "RPBE against r²SCAN": {"on_each_member's_sign": {"agree": 3, "disagree": 0}, "on_each_pair's_order": {"agree": 2, "disagree": 0, "too_close_to_tell": 1}, "mean_difference": -0.00667, "mean_absolute_difference_as_percent_of_the_mean_size": 0.0, "mean_absolute_difference_in_changes_between_members_as_percent_of_their_mean_size": 14.6}, "PBEsol against r²SCAN": {"on_each_member's_sign": {"agree": 3, "disagree": 0}, "on_each_pair's_order": {"agree": 2, "disagree": 0, "too_close_to_tell": 1}, "mean_difference": -0.0467, "mean_absolute_difference_as_percent_of_the_mean_size": 0.0, "mean_absolute_difference_in_changes_between_members_as_percent_of_their_mean_size": 16.7}}}, {"quantity": "shift from free Mo(CO)6's Mo bonded to 6 C, in eV", "methods_and_checks": ["Plane-wave PAW DFT in VASP 6.6.1, as the difference of total energies with and without a core hole, corrected on a surface for the hole's periodic images. Each functional takes the same structure, which r²SCAN+rVV10 in our DFT code relaxed, mostly from a learned potential's proposal. Each element's binding energies are tied to one measured line, so the functionals' agreement on their size shows little, and it's their changes between members that test them. The runs have a frozen core, and on our test molecules r²SCAN's 2p shifts of Al, Si, P and S were on average 6 to 7% larger than all-electron PySCF's, by up to 0.6 eV, and some metals' were off by as large a share or more. A small shift whose initial- and final-state parts nearly cancel can be off by a larger one. A member with unlike atoms of an element gives the sort that its note names. Unless the quantity names an element, that atom can be of another element from one member to the next, as the one that binds comes first. Outside metals each face has its own zero, its vacuum level, so a change of binding energy between faces includes that of their potentials, and spectra wouldn't show it as it stands. Members can differ in their site and coverage, and their own records have the known errors."], "members": [{"member": "bare Co(0001)", "note": "", "r²SCAN": -1.99, "RPBE": -2.14, "PBEsol": -1.95}, {"member": "Mo(110), with half a layer of O in threefold hollows (2×1)", "note": "", "r²SCAN": -1.57, "RPBE": -1.62, "PBEsol": -1.48}, {"member": "bare W(110)", "note": "", "r²SCAN": -2.23, "RPBE": -2.31, "PBEsol": -2.19}], "agreement": {"margin": 0.1, "all methods": {"on_each_member's_sign": {"agree": 3, "disagree": 0}, "on_each_pair's_order": {"agree": 3, "disagree": 0}}, "RPBE against r²SCAN": {"on_each_member's_sign": {"agree": 3, "disagree": 0}, "on_each_pair's_order": {"agree": 3, "disagree": 0}, "mean_difference": -0.0933, "mean_absolute_difference_as_percent_of_the_mean_size": 4.8, "mean_absolute_difference_in_changes_between_members_as_percent_of_their_mean_size": 15.2}, "PBEsol against r²SCAN": {"on_each_member's_sign": {"agree": 3, "disagree": 0}, "on_each_pair's_order": {"agree": 3, "disagree": 0}, "mean_difference": 0.0567, "mean_absolute_difference_as_percent_of_the_mean_size": 2.9, "mean_absolute_difference_in_changes_between_members_as_percent_of_their_mean_size": 7.6}}}, {"quantity": "O 1s binding energy from the Fermi level, in eV", "methods_and_checks": ["Plane-wave PAW DFT in VASP 6.6.1, as the difference of total energies with and without a core hole, corrected on a surface for the hole's periodic images. Each functional takes the same structure, which r²SCAN+rVV10 in our DFT code relaxed, mostly from a learned potential's proposal. Each element's binding energies are tied to one measured line, so the functionals' agreement on their size shows little, and it's their changes between members that test them. The runs have a frozen core, and on our test molecules r²SCAN's 2p shifts of Al, Si, P and S were on average 6 to 7% larger than all-electron PySCF's, by up to 0.6 eV, and some metals' were off by as large a share or more. A small shift whose initial- and final-state parts nearly cancel can be off by a larger one. A member with unlike atoms of an element gives the sort that its note names. Unless the quantity names an element, that atom can be of another element from one member to the next, as the one that binds comes first. Outside metals each face has its own zero, its vacuum level, so a change of binding energy between faces includes that of their potentials, and spectra wouldn't show it as it stands. Members can differ in their site and coverage, and their own records have the known errors."], "members": [{"member": "bare Co(0001)", "note": "", "r²SCAN": 531.09, "RPBE": 531.01, "PBEsol": 531.13}, {"member": "Mo(110), with half a layer of O in threefold hollows (2×1)", "note": "", "r²SCAN": 531.42, "RPBE": 531.4, "PBEsol": 531.54}, {"member": "bare W(110)", "note": "", "r²SCAN": 530.59, "RPBE": 530.66, "PBEsol": 530.81}], "agreement": {"margin": 0.1, "all methods": {"on_each_member's_sign": {"agree": 3, "disagree": 0}, "on_each_pair's_order": {"agree": 3, "disagree": 0}}, "RPBE against r²SCAN": {"on_each_member's_sign": {"agree": 3, "disagree": 0}, "on_each_pair's_order": {"agree": 3, "disagree": 0}, "mean_difference": -0.01, "mean_absolute_difference_as_percent_of_the_mean_size": 0.0, "mean_absolute_difference_in_changes_between_members_as_percent_of_their_mean_size": 18.1}, "PBEsol against r²SCAN": {"on_each_member's_sign": {"agree": 3, "disagree": 0}, "on_each_pair's_order": {"agree": 3, "disagree": 0}, "mean_difference": 0.127, "mean_absolute_difference_as_percent_of_the_mean_size": 0.0, "mean_absolute_difference_in_changes_between_members_as_percent_of_their_mean_size": 21.7}}}, {"quantity": "shift from free Mo(CO)6's O bonded to C, in eV", "methods_and_checks": ["Plane-wave PAW DFT in VASP 6.6.1, as the difference of total energies with and without a core hole, corrected on a surface for the hole's periodic images. Each functional takes the same structure, which r²SCAN+rVV10 in our DFT code relaxed, mostly from a learned potential's proposal. Each element's binding energies are tied to one measured line, so the functionals' agreement on their size shows little, and it's their changes between members that test them. The runs have a frozen core, and on our test molecules r²SCAN's 2p shifts of Al, Si, P and S were on average 6 to 7% larger than all-electron PySCF's, by up to 0.6 eV, and some metals' were off by as large a share or more. A small shift whose initial- and final-state parts nearly cancel can be off by a larger one. A member with unlike atoms of an element gives the sort that its note names. Unless the quantity names an element, that atom can be of another element from one member to the next, as the one that binds comes first. Outside metals each face has its own zero, its vacuum level, so a change of binding energy between faces includes that of their potentials, and spectra wouldn't show it as it stands. Members can differ in their site and coverage, and their own records have the known errors."], "members": [{"member": "bare Co(0001)", "note": "", "r²SCAN": -3.68, "RPBE": -3.78, "PBEsol": -3.56}, {"member": "Mo(110), with half a layer of O in threefold hollows (2×1)", "note": "", "r²SCAN": -3.27, "RPBE": -3.27, "PBEsol": -3.1}, {"member": "bare W(110)", "note": "", "r²SCAN": -4.28, "RPBE": -4.23, "PBEsol": -4.07}], "agreement": {"margin": 0.1, "all methods": {"on_each_member's_sign": {"agree": 3, "disagree": 0}, "on_each_pair's_order": {"agree": 3, "disagree": 0}}, "RPBE against r²SCAN": {"on_each_member's_sign": {"agree": 3, "disagree": 0}, "on_each_pair's_order": {"agree": 3, "disagree": 0}, "mean_difference": -0.0167, "mean_absolute_difference_as_percent_of_the_mean_size": 1.3, "mean_absolute_difference_in_changes_between_members_as_percent_of_their_mean_size": 14.9}, "PBEsol against r²SCAN": {"on_each_member's_sign": {"agree": 3, "disagree": 0}, "on_each_pair's_order": {"agree": 3, "disagree": 0}, "mean_difference": 0.167, "mean_absolute_difference_as_percent_of_the_mean_size": 4.5, "mean_absolute_difference_in_changes_between_members_as_percent_of_their_mean_size": 8.9}}}, {"quantity": "C 1s binding energy from the Fermi level, in eV", "methods_and_checks": ["Plane-wave PAW DFT in VASP 6.6.1, as the difference of total energies with and without a core hole, corrected on a surface for the hole's periodic images. Each functional takes the same structure, which r²SCAN+rVV10 in our DFT code relaxed, mostly from a learned potential's proposal. Each element's binding energies are tied to one measured line, so the functionals' agreement on their size shows little, and it's their changes between members that test them. The runs have a frozen core, and on our test molecules r²SCAN's 2p shifts of Al, Si, P and S were on average 6 to 7% larger than all-electron PySCF's, by up to 0.6 eV, and some metals' were off by as large a share or more. A small shift whose initial- and final-state parts nearly cancel can be off by a larger one. A member with unlike atoms of an element gives the sort that its note names. Unless the quantity names an element, that atom can be of another element from one member to the next, as the one that binds comes first. Outside metals each face has its own zero, its vacuum level, so a change of binding energy between faces includes that of their potentials, and spectra wouldn't show it as it stands. Members can differ in their site and coverage, and their own records have the known errors."], "members": [{"member": "bare Co(0001)", "note": "1s of C in CO, bonded to O, and to 3 Co of the surface; its sort is unchecked against measurements", "r²SCAN": 285.22, "RPBE": 285.12, "PBEsol": 285.32}, {"member": "Mo(110), with half a layer of O in threefold hollows (2×1)", "note": "", "r²SCAN": 284.73, "RPBE": 284.76, "PBEsol": 284.98}, {"member": "bare W(110)", "note": "", "r²SCAN": 284.37, "RPBE": 284.44, "PBEsol": 284.66}], "agreement": {"margin": 0.1, "all methods": {"on_each_member's_sign": {"agree": 3, "disagree": 0}, "on_each_pair's_order": {"agree": 3, "disagree": 0}}, "RPBE against r²SCAN": {"on_each_member's_sign": {"agree": 3, "disagree": 0}, "on_each_pair's_order": {"agree": 3, "disagree": 0}, "mean_difference": 0.0, "mean_absolute_difference_as_percent_of_the_mean_size": 0.0, "mean_absolute_difference_in_changes_between_members_as_percent_of_their_mean_size": 20.0}, "PBEsol against r²SCAN": {"on_each_member's_sign": {"agree": 3, "disagree": 0}, "on_each_pair's_order": {"agree": 3, "disagree": 0}, "mean_difference": 0.213, "mean_absolute_difference_as_percent_of_the_mean_size": 0.1, "mean_absolute_difference_in_changes_between_members_as_percent_of_their_mean_size": 22.4}}}, {"quantity": "shift from free Mo(CO)6's C bonded to O and Mo, in eV", "methods_and_checks": ["Plane-wave PAW DFT in VASP 6.6.1, as the difference of total energies with and without a core hole, corrected on a surface for the hole's periodic images. Each functional takes the same structure, which r²SCAN+rVV10 in our DFT code relaxed, mostly from a learned potential's proposal. Each element's binding energies are tied to one measured line, so the functionals' agreement on their size shows little, and it's their changes between members that test them. The runs have a frozen core, and on our test molecules r²SCAN's 2p shifts of Al, Si, P and S were on average 6 to 7% larger than all-electron PySCF's, by up to 0.6 eV, and some metals' were off by as large a share or more. A small shift whose initial- and final-state parts nearly cancel can be off by a larger one. A member with unlike atoms of an element gives the sort that its note names. Unless the quantity names an element, that atom can be of another element from one member to the next, as the one that binds comes first. Outside metals each face has its own zero, its vacuum level, so a change of binding energy between faces includes that of their potentials, and spectra wouldn't show it as it stands. Members can differ in their site and coverage, and their own records have the known errors."], "members": [{"member": "bare Co(0001)", "note": "", "r²SCAN": -3.16, "RPBE": -3.16, "PBEsol": -2.98}, {"member": "Mo(110), with half a layer of O in threefold hollows (2×1)", "note": "", "r²SCAN": -3.57, "RPBE": -3.4, "PBEsol": -3.27}, {"member": "bare W(110)", "note": "", "r²SCAN": -4.12, "RPBE": -3.93, "PBEsol": -3.82}], "agreement": {"margin": 0.1, "all methods": {"on_each_member's_sign": {"agree": 3, "disagree": 0}, "on_each_pair's_order": {"agree": 3, "disagree": 0}}, "RPBE against r²SCAN": {"on_each_member's_sign": {"agree": 3, "disagree": 0}, "on_each_pair's_order": {"agree": 3, "disagree": 0}, "mean_difference": 0.12, "mean_absolute_difference_as_percent_of_the_mean_size": 3.3, "mean_absolute_difference_in_changes_between_members_as_percent_of_their_mean_size": 19.8}, "PBEsol against r²SCAN": {"on_each_member's_sign": {"agree": 3, "disagree": 0}, "on_each_pair's_order": {"agree": 3, "disagree": 0}, "mean_difference": 0.26, "mean_absolute_difference_as_percent_of_the_mean_size": 7.2, "mean_absolute_difference_in_changes_between_members_as_percent_of_their_mean_size": 12.5}}}, {"quantity": "shift from the substrate's own line, of a surface atom that the species has changed, in eV", "methods_and_checks": ["Plane-wave PAW DFT in VASP 6.6.1, as the difference of total energies with and without a core hole, corrected on a surface for the hole's periodic images. Each functional takes the same structure, which r²SCAN+rVV10 in our DFT code relaxed, mostly from a learned potential's proposal. Each element's binding energies are tied to one measured line, so the functionals' agreement on their size shows little, and it's their changes between members that test them. The runs have a frozen core, and on our test molecules r²SCAN's 2p shifts of Al, Si, P and S were on average 6 to 7% larger than all-electron PySCF's, by up to 0.6 eV, and some metals' were off by as large a share or more. A small shift whose initial- and final-state parts nearly cancel can be off by a larger one. A member with unlike atoms of an element gives the sort that its note names. Unless the quantity names an element, that atom can be of another element from one member to the next, as the one that binds comes first. Outside metals each face has its own zero, its vacuum level, so a change of binding energy between faces includes that of their potentials, and spectra wouldn't show it as it stands. Members can differ in their site and coverage, and their own records have the known errors."], "members": [{"member": "bare Co(0001)", "note": "2p3/2 of surface Co bonded to 9 Co, and to C of the species; its own record has a doubt; its sort is unchecked against measurements", "r²SCAN": -0.09, "RPBE": -0.15, "PBEsol": -0.17}, {"member": "Mo(110), with half a layer of O in threefold hollows (2×1)", "note": "3d5/2 of surface Mo bonded to O and 10 Mo, and to C of the species; its sort is unchecked against measurements", "r²SCAN": 0.16, "RPBE": 0.12, "PBEsol": 0.11}, {"member": "bare W(110)", "note": "4f7/2 of surface W bonded to 10 W, and to C and Mo of the species; its sort is unchecked against measurements", "r²SCAN": -0.26, "RPBE": -0.24, "PBEsol": -0.24}], "agreement": {"margin": 0.1, "all methods": {"on_each_member's_sign": {"agree": 2, "disagree": 0, "too_close_to_tell": 1}, "on_each_pair's_order": {"agree": 2, "disagree": 0, "too_close_to_tell": 1}}, "RPBE against r²SCAN": {"on_each_member's_sign": {"agree": 2, "disagree": 0, "too_close_to_tell": 1}, "on_each_pair's_order": {"agree": 2, "disagree": 0, "too_close_to_tell": 1}, "mean_difference": -0.0267, "mean_absolute_difference_as_percent_of_the_mean_size": 23.5, "mean_absolute_difference_in_changes_between_members_as_percent_of_their_mean_size": 19.0}, "PBEsol against r²SCAN": {"on_each_member's_sign": {"agree": 2, "disagree": 0, "too_close_to_tell": 1}, "on_each_pair's_order": {"agree": 2, "disagree": 0, "too_close_to_tell": 1}, "mean_difference": -0.0367, "mean_absolute_difference_as_percent_of_the_mean_size": 29.4, "mean_absolute_difference_in_changes_between_members_as_percent_of_their_mean_size": 23.8}}}]}